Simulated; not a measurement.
{"formula": "PtTiO4", "space_group": "I4_1md", "property": "Seebeck coefficient against doping and temperature", "of": {"carriers": "holes"}, "method": {"name": "Boltzmann equation at a constant relaxation time, on HSE06's bands with spin–orbit coupling, as our own script fitted them to its levels and r²SCAN's", "program": "The DFT code and BoltzTraP2 26.3.1", "known_error": "In our only tests with gaps over 1 eV in r²SCAN, on three oxides and TiCoSb, whose gaps reach 2.2 eV, it fell short of all 14 measured coefficients, typically by a third."}, "notes": ["BoltzTraP2 interpolated the bands from 131 k-points that symmetry leaves distinct, and misses further points near the edges by about 2 meV.", "Each mass is that of one parabolic band with as many holes and the same conductivity or Seebeck coefficient.", "The values without an axis are for grains of all orientations side by side.", "While one sign of carrier conducts, the coefficient depends on how the relaxation time changes with energy, and not on its length. The second set of values has scattering in proportion to the density of states, which in doped crystals missed measurements by more, nearly always falling short, and sometimes had the wrong sign.", "Doping only moves the Fermi level in the static crystal's bands, which is crude at 10²¹ per cm³. Phonon drag and polarons are left out, and whether the crystal can be so doped or so heated isn't calculated."], "caution": "Some of these results are doubtful; see the notes after them.", "structure": {"cell": {"a": 6.497, "c": 6.086}, "sites": [["Pt", "4a", 0, 0, 0], ["Ti", "4a", 0, 0, 0.4932], ["O", "8b", 0, 0.3052, 0.5048], ["O", "8b", 0, 0.3063, 0.9893]], "relaxed_in": "r²SCAN", "starting_structure": "a calculated one from the Alexandria database"}, "values": {"net_doping_per_cm3": [1e+18, 1e+19, 1e+20, 1e+21], "seebeck_coefficient_microvolt_per_K": {"300 K": [641, 443, 250, 89], "600 K": [731, 533, 336, 152], "900 K": [782, 584, 387, 195]}, "seebeck_coefficient_with_scattering_by_density_of_states_microvolt_per_K": {"300 K": [583, 386, 194, 40], "600 K": [669, 470, 274, 90], "900 K": [723, 525, 327, 137]}, "seebeck_coefficient_by_axis_microvolt_per_K": {"a": {"300 K": [640, 442, 248, 84], "600 K": [727, 528, 332, 147], "900 K": [780, 582, 385, 194]}, "c": {"300 K": [641, 444, 252, 96], "600 K": [736, 538, 342, 158], "900 K": [785, 587, 389, 197]}}, "conductivity_over_relaxation_time_1e18_per_ohm_m_s": {"300 K": [0.014, 0.14, 1.4, 12], "600 K": [0.011, 0.11, 1.1, 9.0], "900 K": [0.0079, 0.079, 0.78, 6.9]}, "conductivity_over_relaxation_time_by_axis_1e18_per_ohm_m_s": {"a": {"300 K": [0.012, 0.12, 1.2, 10], "600 K": [0.0091, 0.091, 0.9, 7.5], "900 K": [0.0066, 0.066, 0.65, 5.7]}, "c": {"300 K": [0.017, 0.17, 1.7, 15], "600 K": [0.014, 0.14, 1.4, 12], "900 K": [0.01, 0.1, 1.0, 9.2]}}, "fermi_level_below_the_valence_band_top_eV": {"300 K": [-0.13, -0.07, 0.0, 0.1], "600 K": [-0.32, -0.2, -0.08, 0.06], "900 K": [-0.54, -0.36, -0.18, 0.01]}, "conductivity_mass_in_electron_masses": {"300 K": [2.1, 2.1, 2.1, 2.4], "600 K": [2.6, 2.6, 2.7, 3.1], "900 K": [3.6, 3.6, 3.6, 4.1]}, "seebeck_mass_in_electron_masses": {"300 K": [3.1, 3.1, 3.1, 3.2], "600 K": [3.1, 3.1, 3.1, 3.1], "900 K": [3.1, 3.1, 3.1, 3.1]}, "highest_power_factor_over_relaxation_time_1e10_W_per_m_K2_s": {"300 K": 11, "600 K": 21, "900 K": 26}, "doping_at_that_power_factor_per_cm3": {"300 K": 4e+20, "600 K": 7e+20, "900 K": 1e+21}, "seebeck_coefficient_at_that_power_factor_microvolt_per_K": {"300 K": 141, "600 K": 174, "900 K": 195}, "gap_of_these_bands_eV": 2.34}, "ground_state": {"method": "r²SCAN", "program": "dft", "energy_above_hull_meV_per_atom": 18, "magnetic_order": "none"}, "notes_on_the_results": {"notes": ["The bands are r²SCAN's, corrected by a fit to HSE06's own levels at 42 k-points. Near the edges the fit misses a point that is left out of it by about 5 meV, on average.", "The bands have a gap of 2.34 eV, against a gap of 1.05 eV in r²SCAN with spin–orbit coupling.", "Within 0.3 eV of their top, the valence bands have maxima at a point near k = (0.02, 0, 0.64) (2 valleys), at the zone-boundary point k = (0.5, 0, 0.5) (4 valleys, in one spin–orbit branch, 0.19 eV lower), at a point near k = (0.44, 0.44, 0.05) (2 valleys, in one spin–orbit branch, 0.20 eV lower) and at the zone-boundary point k = (0.5, 0.5, 0) (2 valleys, in one spin–orbit branch, 0.21 eV lower). Here k is in the reciprocal axes of the conventional cell. Valleys with a barrier of under 15 meV between them count as one. Where the coupling parts the spins, a valley that is named for a point may lie beside it.", "The highest power factor is sought among the dopings of 10¹⁷ to 10²¹ per cm³ that give the coefficient the carriers' own sign, and leave the Fermi level within 0.5 eV of the gap. At 900 K it is still rising at one of those limits.", "The remaining notes are on the crystal's structure and ground state.", "In our tests on compounds of Rh, Ir, Pd, Pt or Au with oxygen or a halogen, so narrow a gap in r²SCAN was typically 45 to 65% narrower than HSE06's, which may itself be too wide."]}, "run_times": {"this_property": ["r²SCAN+SOC single point with band energies, 3 runs (12 atoms, 4×4×4 k-mesh): from 7 s (bands at 40 k-points) to 40 s (bands at 95 k-points) on 16 vCPUs, summing to 65 s.", "r²SCAN+SOC single point with band energies, 2 runs (12 atoms, 4×4×4 k-mesh): 21 s (bands at 6 k-points) and 22 s (bands at 13 k-points) on 4 vCPUs (Intel Xeon).", "Gaussian-process model of a hybrid's correction to the bands, 3 runs: 1 to 2 s each on 4 vCPUs (AMD EPYC), summing to 4 s.", "HSE06+SOC single point with band energies, 2 runs (12 atoms, 3×3×3 k-mesh, light settings): 48 s (bands at 20 k-points) and 54 s (bands at 16 k-points) on 16 vCPUs (AMD EPYC).", "BoltzTraP2, band interpolation and Boltzmann transport (12 atoms, 20 bands, 131 irreducible k-points): 14 s on 4 vCPUs (AMD EPYC).", "BoltzTraP2, band interpolation and search for valleys (12 atoms, 20 bands, 131 irreducible k-points): 4 s on 4 vCPUs (AMD EPYC).", "Together these used 49 vCPU-minutes."]}}